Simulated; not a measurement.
{"formula": "Cd3MnBr8", "space_group": "R-3m", "property": "relaxed structure and formation energy", "method": {"name": "r²SCAN+U+rVV10 (U = 1.7 eV on Mn)", "program": "dft", "known_error": "On oxides and halides with a U in our tests, it missed measured formation enthalpies by 0.03 eV per atom and volumes by 2% on average. Its competing phases and elements may have used any of our builds. Put on one zero, their energies agreed within 0.13 meV per atom in nine of ten, but about one magnetic run in fifty ended in another state."}, "notes": ["The hull is built from a list of measured and predicted phases of these elements, in the same method. Most of those were relaxed by a learned potential and then loosely by DFT, which in a few left the potential's cell as it was.", "The energies of the metals with a U, and of O₂, F₂ and Cl₂, each have a shift that is fitted to measured formation enthalpies.", "A label such as Br1 counts that element's sites, in the structure's order.", "The formation energy is relative to hcp Cd, Mn's fitted energy and solid Br₂.", "Its gap is called direct or indirect in the zone of the magnetic cell, which is twice as large as the crystal's primitive cell and folds its bands.", "In our tests on five chlorides and bromides, the gap in r²SCAN with a U was up to 1.5 eV too narrow.", "r²SCAN+U+rVV10 can choose the wrong magnetic order, or give one to a crystal that really has none."], "values": {"formation_energy_eV_per_atom": -1.098, "energy_above_hull_meV_per_atom": 3, "band_gap_eV": 3.05, "gap_is_direct": true, "least_direct_gap_eV": 3.05, "density_g_per_cm3": 5.03, "volume_Å3_per_atom": 28.36, "magnetic_order": "antiferromagnetic", "kind_of_order_is_decided_in_this_method": true, "net_moment_μB_per_formula_unit": 0.0, "dimensions_of_bonding": 2, "is_polar": false, "nearest_neighbours_Å": {"Mn–Br": 2.71, "Cd–Br": 2.77}, "neighbours": {"Cd": "6 Br (2 at 2.77 and 4 at 2.78 Å) [CdBr₆ octahedron, angles 87 to 93°]", "Mn": "6 Br at 2.71 Å [MnBr₆ octahedron]", "Br1": "3 Cd at 2.77 Å", "Br2": "1 Mn at 2.71 Å and 2 Cd at 2.78 Å"}, "shortest_distances_of_other_pairs_Å": {"Cd–Cd": 3.95, "Cd–Mn": 3.95}, "lowest_mixture_of_other_formulas": [{"formula": "CdBr2", "space_group": "P6_3mc", "share_of_atoms": 0.75, "formation_energy_eV_per_atom": -1.048, "structure_is_from": "the Materials Project"}, {"formula": "MnBr2", "space_group": "P-3m1", "share_of_atoms": 0.25, "formation_energy_eV_per_atom": -1.259, "structure_is_from": "the Materials Project"}], "energy_above_that_mixture_meV_per_atom": 3}, "structure": {"cell": {"a": 7.906, "c": 18.856}, "sites": [["Cd", "9d", 0.5, 0, 0.5], ["Mn", "3b", 0, 0, 0.5], ["Br", "6c", 0, 0, 0.2498], ["Br", "18h", 0.1627, 0.8373, 0.5821]], "relaxed_in": "r²SCAN+U+rVV10 (U = 1.7 eV on Mn)", "before_relaxation": {"source": "a calculated one from the Alexandria database", "space_group": "C2/m", "cell": {"a": 13.934, "b": 8.047, "c": 8.308, "beta": 124.53}, "sites": [["Cd", "2a", 0, 0, 0], ["Cd", "4e", 0.25, 0.25, 0], ["Mn", "2b", 0, 0.5, 0], ["Br", "4i", 0.2446, 0, 0.2306], ["Br", "4i", 0.2628, 0, 0.7745], ["Br", "8j", 0.0042, 0.2585, 0.7744]]}}, "notes_on_the_results": {"notes": ["DFT reaches this structure both by itself and after a learned potential has taken the relaxation's first steps. No distortion of lower symmetry was looked for, except any that an order of spins or orbitals brings, so the crystal may be unstable against one.", "The crystal's relaxation began in space group C2/m with 12 atoms in the primitive cell, and ended within 0.03 Å of the higher symmetry of space group R-3m.", "Through its 6 Br, Cd shares edges with 4 Cd and 2 Mn. Through its 6 Br, Mn shares edges with 6 Cd.", "The strongest bonds, judged by their lengths, form layers, and the shortest contact between those is Br–Br at 3.87 Å.", "No other structure of this formula was found to lie lower.", "The spins lie 7.8 Å or more apart and hardly couple, so they would be paramagnetic at all but the lowest temperatures.", "Occupations of the d shells' natural orbitals, out of 1 for each spin, with U = 1.7 eV on Mn: Mn, majority 1.00 × 5 and minority 0.10 × 2, 0.02 × 3."]}, "run_times": {"relaxation_and_ground_state": ["The learned potential PET-OMat, first guess at the structure, which DFT may not use (12 atoms): 8 s on 4 vCPUs (AMD EPYC).", "r²SCAN+U+rVV10 single point, 6 runs (12 atoms, spin-polarised): from 8 s (24 k-points, light settings) to 23 s (3×3×3 k-mesh) on 4 vCPUs, summing to 86 s.", "r²SCAN+U+rVV10 single point, 9 runs (spin-polarised, light settings): from 10 s (24 atoms, 15 k-points) to 35 s (24 atoms, 16 k-points) on 16 vCPUs (Intel Xeon), summing to 2.3 min.", "r²SCAN+U+rVV10 relaxation, 8 runs (spin-polarised): from 8 s (12 atoms, 24 k-points, 2 steps) to 52 s (24 atoms, 64 k-points, 2 steps) on 16 vCPUs (Intel Xeon), summing to 3.0 min.", "r²SCAN+U+rVV10 single point with band energies, 2 runs (24 atoms, 64 k-points, spin-polarised): 37 s (bands at 9 k-points) and 1.8 min (bands at 100 k-points) on 16 vCPUs (Intel Xeon).", "Together these used 2.1 vCPU-hours."]}}